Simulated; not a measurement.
{"what": "The passage of one C atom through graphene with a divacancy whose 4 rim atoms are replaced by O.", "series": ["Non-metal atoms through graphene with a divacancy whose 4 rim atoms are replaced by O (the atom changes)", "C atoms through openings in graphene (the opening changes)"], "method": "Plane-wave PAW DFT in VASP 6.6.1, with Gaussian smearing of 0.05 eV, and a correction of the energy for the cell's dipole. Structures, and every value that names no other method, are from r²SCAN+rVV10 on a shifted 2×2 k-mesh, at its own lattice constant. Structures, paths and vibrations are on quicker settings (450 eV, coarser grids and softer datasets), and the values under energies are single points at 500 eV. At each minimum and top the next lower total moment was tried too. So was the next higher, if the free guest and the empty sheet have that much, if moments were opposed, or if the gap for turning a spin was under 1.2 eV. Where a low-lying state had two or more unpaired electrons on separate atoms, one start with those opposed was tried as well. The values of HSE06+D3(BJ), rev-vdW-DF2, RPBE+D3(0) are single points at those structures, from r²SCAN+rVV10's lowest spin state and any of another total within 0.4 eV, and not their own minima or saddles. D3 is added by the library dftd3, with no three-body term. Each value under energies includes the change that r²SCAN+rVV10 gave on a shifted 4×4 k-mesh. The periodic cell is neutral, with one guest, and the sheet free-standing, with no substrate or field. Spin is collinear, with no spin–orbit coupling. Energies are static, with no zero-point or thermal terms, except where they say so.", "search": "The learned potential PET-MAD-S 1.6 proposed the structures: it dropped the atom on up to ten spots of each face (or of one, where they're alike) and put it at 16 random places in the sheet, all within 2.5 Å of the defect's middle, and relaxed 1 way through, of which 1 had its minima relaxed in DFT. The minima and tops given here were then relaxed in r²SCAN+rVV10, with every atom free and the cell fixed, by our own optimiser. A hop's images were roughly relaxed across it, each with a spring to its proposed place, and its saddle was then converged with no spring. A saddle's order was tested only in the guest's own vibrations. The atom was also dropped into the widest channel in r²SCAN+rVV10 itself, and straight over the potential's best landing if that lay within the sheet and no other drop had reached it. The potential disfavours an unbonded atom, so DFT also tried it in the widest straight channel, which promised no lower way. The path is the lowest over all those hops, which may be joined through copies by symmetry. Hops that looked far lower than the highest weren't climbed. No path was tried on which the atom stays behind in place of one of the sheet's, or carries one away, so a lower route may exist.", "lab_check": "This kind missed its only measured barrier: r²SCAN+rVV10 gives 4.2 eV for H through flat graphene, four times the 1.0 eV that one lab infers for it (Sun et al., arXiv:1912.09220), perhaps of another process. H's binding to graphene is within 3% of a value inferred from its lifetime on graphite, and Si's bond in graphene's vacancy within 4% of its imaged length. Six of seven observed sites or moments are right. The exception is H on h-BN, which is seen on B in a thin film, and here rests unbonded. Nothing is checked for the chalcogenides, or for a barrier at a defect.", "known_errors": "The search can miss a lower path or minimum. Two random cases that were searched again, harder and from another seed, gave the same within 1 meV, which is too few to say how often. The cell's size is still untested for atoms. The other functionals are at the main one's lattice constant, so part of their spread is strain. In graphene and h-BN, RPBE gains about 0.8 eV for each Å by which the sheet's bonds lengthen in all, which can be most of a low barrier, and rev-vdW-DF2 a third of that. ", "definitions": "A minimum counts if the guest has pulled none of the sheet's atoms from its place and lies within 3.3 Å of the defect's axis, or else only where no other was found. A landing is the lowest such one that an atom dropped from that side relaxed into, which can lie within the sheet, or any lower one on the paths at over 0.5 Å from the middle on that side, if the way from there has the same top. A barrier is the path's top over that landing, so it leaves out the energy to get away again afterwards. The binding energy is the free atom's and the empty sheet's, less that of the deepest minimum that counts, which needn't lie on the path. A height is over the sheet's middle plane, as that lies about the atom. ", "doubts": ["Some of these results are doubtful; see the notes after them."], "empty_sheet": {"cell": "C66O4", "lattice_constant_A": 2.456, "faces_are_alike": true, "widest_straight_channel_radius_to_the_nuclei_A": 1.9, "buckling_A": 0.0, "cell_moment_muB": 0, "about": "It was relaxed from the lowest form that an earlier search, in our DFT code, had found from starts near the plain cut. One whose atoms have hopped to other sites could be lower.", "largest_move_as_the_opening_relaxed_A": 0.1}, "free_atom_moment_muB": {"r²SCAN+rVV10": 2.0, "HSE06+D3(BJ)": 2.0, "rev-vdW-DF2": 2.0, "RPBE+D3(0)": 2.0}, "outcome": "A trap lies on the path, out of which the atom has to climb about 5.9 eV in r²SCAN+rVV10, more than the barrier from above. In r²SCAN+rVV10 the top lies 1.8 eV under the free atom, so the barrier and any rate are only those of moving between two bound sites, and not of getting free. In r²SCAN+rVV10 the opening holds the atom 3.7 eV more tightly than the perfect sheet's face does, so getting away costs more than passing. The guest is one of the sheet's own elements, so it can fill an empty site, or change places with one of the sheet's atoms. Only its own passage was searched, and such an exchange may be far easier, so no rate is given.", "energies": {"barrier_from_above_eV": {"r²SCAN+rVV10": 0.92, "HSE06+D3(BJ)": 0.97, "rev-vdW-DF2": 0.73, "RPBE+D3(0)": 0.55}, "binding_energy_eV": {"r²SCAN+rVV10": 4.72, "HSE06+D3(BJ)": 4.71, "rev-vdW-DF2": 4.77, "RPBE+D3(0)": 4.57}, "top_over_the_free_atom_eV": {"r²SCAN+rVV10": -1.82, "HSE06+D3(BJ)": -1.63, "rev-vdW-DF2": -2.15, "RPBE+D3(0)": -2.15}, "top_over_the_deepest_minimum_eV": {"r²SCAN+rVV10": 2.89, "HSE06+D3(BJ)": 3.08, "rev-vdW-DF2": 2.62, "RPBE+D3(0)": 2.43}, "deepest_minimum_over_an_adatom_on_the_perfect_sheet_eV": {"r²SCAN+rVV10": -3.72, "HSE06+D3(BJ)": -3.74, "rev-vdW-DF2": -3.43, "RPBE+D3(0)": -3.44}, "top_over_an_adatom_on_the_perfect_sheet_eV": {"r²SCAN+rVV10": -0.82, "HSE06+D3(BJ)": -0.67, "rev-vdW-DF2": -0.81, "RPBE+D3(0)": -1.01}}, "with_tighter_settings": {"about": "r²SCAN+rVV10's energies over the free guest and the empty sheet, in eV, repeated at 600 eV with a finer grid and most metals' harder datasets, both without the finer k-mesh.", "landing_from_above": {"usual": -2.698, "tighter": -2.702}, "landing_from_below": {"usual": -2.698, "tighter": -2.702}, "deepest_minimum": {"usual": -4.672, "tighter": -4.674}, "top_of_the_path": {"usual": -1.774, "tighter": -1.774}}, "the_guest's_vibrations_per_cm": {"about": "Harmonic, and negative where imaginary. The sheet is held still, so the top's lowest, which is taken as the one along the path, can be real. Those under about 100, or 200 for H, are within the noise.", "at_the_landing_from_above": [413, 772, 1009], "at_the_top": [36, 259, 1041]}, "what_zero_point_energy_would_add_to_the_barrier_eV": -0.06, "landing_from_above": {"height_A": 1.29, "nearest_neighbours_A": {"C": [1.4, 1.4]}, "moment_in_the_guest's_paw_sphere_muB": 0.43, "guest_bader_charge_e": 0.15, "largest_move_of_a_sheet_atom_A": 1.08, "sheet_bonds_opened": ["C–C from 1.40 to 2.14 Å"], "cell_moment_muB": {"r²SCAN+rVV10": 0.99, "HSE06+D3(BJ)": 1.0, "rev-vdW-DF2": 0.0, "RPBE+D3(0)": 0.74}, "about_the_moments": "On the finer k-mesh r²SCAN+rVV10 gives the cell 0.5 μB, so these moments come partly from the coarser one."}, "deepest_minimum": {"nearest_neighbours_A": {"O": [1.37], "C": [1.45, 1.46]}, "moment_in_the_guest's_paw_sphere_muB": 0.42, "guest_bader_charge_e": 0.51, "largest_move_of_a_sheet_atom_A": 1.81, "sheet_bonds_opened": ["C–O from 1.38 to 2.44 Å"], "cell_moment_muB": {"r²SCAN+rVV10": 0.99, "HSE06+D3(BJ)": 0.0, "rev-vdW-DF2": 0.94, "RPBE+D3(0)": 0.96}, "largest_opposed_moments_in_the_atoms'_spheres_muB": {"HSE06+D3(BJ)": [0.45, -0.1]}, "about_the_moments": "On the finer k-mesh r²SCAN+rVV10 gives the cell 0.22 μB, so these moments come partly from the coarser one."}, "top_of_the_path": {"height_A": 1.73, "nearest_neighbours_A": {"C": [1.32]}, "moment_in_the_guest's_paw_sphere_muB": 0.15, "guest_bader_charge_e": -0.12, "largest_move_of_a_sheet_atom_A": 1.11, "sheet_bonds_opened": ["C–O from 1.38 to 2.43 Å"], "cell_moment_muB": 0, "energy_of_deforming_the_sheet_alone_eV": 3.26}, "held_in_the_widest_channel": {"about": "In r²SCAN+rVV10 on the quicker settings, with the atom held at the height at which that is narrowest, and all else roughly relaxed on a spring. It needn't be a minimum or a saddle.", "over_the_free_atom_eV": 1.49}, "lower_minimum_with_an_atom_of_the_sheet_out_of_its_place": {"under_the_deepest_that_counts_on_the_quicker_settings_eV": 3.03, "height_A": -0.34, "from_the_axis_A": 1.91, "nearest_neighbours_A": {"O": [1.23], "C": [1.47, 1.48]}, "sheet_bonds_opened": ["C–O from 1.38 to 2.38 Å", "C–O from 1.38 to 2.36 Å"]}, "path": {"about": "From above to below, in r²SCAN+rVV10 on the quicker settings and the coarser mesh. Energies count from the landing from above, and the images' include the smearing's entropy. Images are only roughly relaxed, on springs, and can lie a few per cent over a saddle. Of two humps in a hop that mirror each other only one was climbed.", "steps": [{"minimum_eV": 0.0, "height_A": 1.29, "nearest_neighbours_A": {"C": [1.4, 1.4]}}, {"hop": "a copy of another by symmetry", "top_eV": 0.95, "images_height_A": [1.29, 1.39, 1.44, 1.55, 1.73, 1.78, 1.65, 1.43, 1.1, 0.79, 0.44, 0.11, -0.08, -0.22, -0.34], "images_eV": [0.0, 0.3, 0.4, 0.66, 0.95, 0.85, 0.77, 0.7, 0.42, -0.34, -1.52, -3.46, -4.33, -4.82, -4.99], "images_cell_moment_muB": [1.0, 0.0, 0.0, 0.0, 0.0, 0.0, 0.0, 0.0, 2.0, 1.9, 2.0, 0.0, 0.0, 0.0, 0.0]}, {"minimum_eV": -4.99, "height_A": -0.34, "nearest_neighbours_A": {"O": [1.23], "C": [1.47, 1.48]}}, {"hop": "climbed", "top_eV": -3.49, "images_height_A": [-0.34, -0.14, -0.07, 0.14, 0.34], "images_eV": [-4.99, -4.49, -3.48, -4.55, -4.99], "images_cell_moment_muB": [0.0, 0.0, 0.0, 0.0, 0.0]}, {"minimum_eV": -4.99, "height_A": 0.34, "nearest_neighbours_A": {"O": [1.23], "C": [1.47, 1.48]}}, {"hop": "climbed", "top_eV": 0.95, "images_height_A": [0.34, 0.22, 0.08, -0.11, -0.44, -0.79, -1.1, -1.43, -1.65, -1.78, -1.73, -1.55, -1.44, -1.39, -1.29], "images_eV": [-4.99, -4.82, -4.33, -3.46, -1.52, -0.34, 0.42, 0.7, 0.77, 0.85, 0.95, 0.66, 0.4, 0.3, 0.0], "images_cell_moment_muB": [0.0, 0.0, 0.0, 0.0, 2.0, 1.9, 2.0, 0.0, 0.0, 0.0, 0.0, 0.0, 0.0, 0.0, 1.0]}, {"minimum_eV": 0.0, "height_A": -1.29, "nearest_neighbours_A": {"C": [1.4, 1.4]}}], "crosses_this_far_from_the_axis_A": 1.9}, "structures": {"about": "Cartesian positions in Å, from r²SCAN+rVV10, of the guest and then of 24 of the sheet's atoms about its way.", "cell": [[14.737, 0.0, 0.0], [-7.368, 12.762, 0.0], [0.0, 0.0, 14.0]], "empty": ["C -1.78 2.49 0.00", "O -0.58 1.81 0.00", "C -1.82 3.89 0.00", "O 0.58 -1.81 0.00", "C 1.78 -2.49 0.00", "O 1.86 0.40 0.00", "C 3.05 -0.30 0.00", "C 0.63 2.49 0.00", "C 1.84 1.79 0.00", "C -0.60 4.62 0.00", "C 0.63 3.90 0.00", "C 2.99 -1.72 0.00", "C 4.28 0.37 0.00", "C 3.07 2.50 0.00", "C 4.30 1.79 0.00", "C 1.85 4.62 0.00", "C 3.07 3.91 0.00", "C -4.28 -0.37 0.00", "C -3.07 -2.50 0.00", "C -3.05 0.30 0.00", "O -1.86 -0.40 0.00", "C -2.99 1.72 0.00", "C -1.84 -1.79 0.00", "C -0.63 -2.49 0.00"], "landing_from_above": ["C 1.16 2.01 1.91", "C -1.91 2.56 0.21", "O -0.82 1.98 0.76", "C -1.89 3.94 0.03", "O 0.61 -1.79 0.00", "C 1.81 -2.48 -0.04", "O 2.12 0.28 0.77", "C 3.17 -0.37 0.21", "C 0.31 2.68 1.02", "C 2.17 1.61 1.02", "C -0.65 4.65 0.12", "C 0.53 3.94 0.44", "C 3.03 -1.76 -0.02", "C 4.36 0.34 0.03", "C 3.15 2.43 0.44", "C 4.35 1.76 0.12", "C 1.82 4.59 0.37", "C 3.06 3.87 0.37", "C -4.27 -0.36 -0.13", "C -3.05 -2.49 -0.05", "C -3.05 0.32 -0.04", "O -1.86 -0.37 0.00", "C -3.04 1.75 -0.02", "C -1.83 -1.76 -0.03", "C -0.61 -2.47 -0.03"], "deepest_minimum": ["C -0.54 1.80 -0.50", "C -1.83 2.45 -0.32", "O -1.16 2.03 -1.70", "C -1.83 3.90 -0.17", "O 0.58 -1.80 0.02", "C 1.79 -2.48 0.01", "O 1.91 0.41 -0.10", "C 3.08 -0.30 -0.01", "C 0.71 2.46 -0.19", "C 1.91 1.79 -0.07", "C -0.60 4.59 -0.13", "C 0.66 3.88 -0.11", "C 3.00 -1.72 0.00", "C 4.31 0.37 0.04", "C 3.12 2.50 0.04", "C 4.34 1.79 0.07", "C 1.86 4.61 0.00", "C 3.10 3.91 0.05", "C -4.30 -0.38 0.09", "C -3.06 -2.49 0.08", "C -3.07 0.31 0.04", "O -1.87 -0.39 0.05", "C -3.05 1.70 -0.05", "C -1.84 -1.77 0.06", "C -0.62 -2.48 0.05"], "top_of_the_path": ["C 0.55 1.81 1.80", "C -1.83 2.47 -0.51", "O -0.85 1.94 -1.07", "C -1.83 3.89 -0.13", "O 0.59 -1.80 -0.06", "C 1.79 -2.48 -0.02", "O 1.92 0.41 0.19", "C 3.07 -0.31 0.10", "C 0.71 2.53 0.70", "C 1.94 1.76 0.46", "C -0.60 4.58 0.03", "C 0.62 3.91 0.24", "C 2.99 -1.73 0.03", "C 4.31 0.36 0.11", "C 3.13 2.49 0.30", "C 4.34 1.78 0.16", "C 1.84 4.61 0.20", "C 3.09 3.90 0.27", "C -4.29 -0.38 -0.09", "C -3.06 -2.49 -0.06", "C -3.07 0.31 -0.18", "O -1.88 -0.39 -0.18", "C -3.05 1.72 -0.25", "C -1.85 -1.77 -0.10", "C -0.62 -2.47 -0.06"]}, "notes_on_the_results": {"doubts": ["At the deepest minimum the final single point has a moment of 1.0 μB, and the search had 0.0, so the structure may not be that state's own."]}, "run_times": ["r²SCAN+rVV10 relaxations of the perfect sheet's unit in VASP, at eight lattice constants (2 atoms): 292 s on 8 vCPUs (AMD EPYC).", "r²SCAN+rVV10 relaxation in VASP, with any trials of other spin states, 10 runs (70 to 71 atoms): 1,259 to 14,388 s each on 16 vCPUs (AMD EPYC, Intel Xeon).", "a search for resting places and paths, by the learned potential PET-MAD-S 1.6 (71 atoms): 2,554 s on 8 vCPUs (Intel Xeon).", "r²SCAN+rVV10 relaxation of one image across its path, in VASP, 61 runs (71 atoms): 904 to 11,274 s each on 16 vCPUs (AMD EPYC, Intel Xeon).", "r²SCAN+rVV10 search for a saddle in VASP, with the guest's vibrations and any trials of other spin states there, 5 runs (71 atoms): 3,939 to 9,157 s each on 16 vCPUs (AMD EPYC, Intel Xeon).", "r²SCAN+rVV10 search for a saddle in VASP, which didn't settle, 3 runs (71 atoms): 5,144 to 17,304 s each on 16 vCPUs (Intel Xeon).", "r²SCAN+rVV10 search for the lowest crossing of two spin states, in VASP (71 atoms): 18,363 s on 16 vCPUs (Intel Xeon).", "single points in VASP, with any trials of other spin states, by r²SCAN+rVV10, rev-vdW-DF2, RPBE+D3(0), 4 runs (70 to 71 atoms): 3,358 to 11,795 s each on 16 vCPUs (AMD EPYC, Intel Xeon).", "single points in VASP, with any trials of other spin states, by r²SCAN+rVV10, HSE06+D3(BJ), 4 runs (70 to 71 atoms): 3,707 to 14,726 s each on 32 vCPUs (AMD EPYC).", "single points in VASP, with any trials of other spin states, by r²SCAN+rVV10, 5 runs (1 to 71 atoms): 252 to 2,244 s each on 32 vCPUs (AMD EPYC).", "single points in VASP, with any trials of other spin states, by r²SCAN+rVV10, 2 runs (70 to 71 atoms): 4,273 to 5,306 s each on 16 vCPUs (AMD EPYC).", "the guest's vibrations by finite differences, in r²SCAN+rVV10, in VASP (71 atoms): 1,101 s on 16 vCPUs (AMD EPYC).", "single points in VASP, with any trials of other spin states, by r²SCAN+rVV10, rev-vdW-DF2, RPBE+D3(0) (1 atoms): 473 s on 8 vCPUs (AMD EPYC).", "single points in VASP, with any trials of other spin states, by r²SCAN+rVV10, HSE06+D3(BJ) (1 atoms): 333 s on 8 vCPUs (AMD EPYC).", "single points in VASP, with any trials of other spin states, by r²SCAN+rVV10 (1 atoms): 150 s on 8 vCPUs (AMD EPYC)."]}